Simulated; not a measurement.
{"fragment": "Ni(tmeda)(CH3)Cl", "formula": "NiC7H19N2Cl", "abbreviations": {"tmeda": "tetramethylethylenediamine, C6H16N2"}, "face": "Ni(111)", "about": "Part of a network of reactions for the thermal atomic layer deposition of Ni on itself. The slab was cut from the crystal at rev-vdW-DF2's lattice (a = 3.497 Å), and is 6.1 Å thick, with its lowest 50% of atoms held. It's a magnet in rev-vdW-DF2, with up to 0.7 μB on an atom, and the learned potentials that proposed its structures take no spin. In rev-vdW-DF2's tests of this slab with Cl, CO and an adatom, a finer k-mesh than the energies' moved an energy of adsorption by up to 0.01 eV (0.8%), a wider cell (where the site was the same) by 0.007 eV (0.4%), and more held layers by 0.01 eV (0.6%), where the percentages are of those energies' mean size. r²SCAN+rVV10 makes the clean slab a stronger magnet than rev-vdW-DF2 does (0.81 μB an atom against 0.65), and can stand apart on it: counted from CH₄ and H₂, it puts a C atom 0.48 eV higher, against at most 0.13 on the pure metals without spin.", "method": "Plane-wave PAW DFT. rev-vdW-DF2 made the structures and vibrations, from starts that learned potentials proposed, and r²SCAN+rVV10, optB88-vdW and RPBE are single points on those structures. optB88-vdW is close kin to rev-vdW-DF2, so their agreement shows little, and RPBE has no dispersion, so it binds large fragments too weakly. A star marks what is adsorbed. Each fragment is alone in its cell on a clean face, where a film that grows is crowded and rough. Energies are electronic, with no zero-point energy unless they say so. The slab is Ni100, with its lowest 50 atoms held, in a cell of 1.32 nm² by 25 Å, with a dipole correction. Its k-mesh is 2×2 shifted for structures and 2×2 shifted for energies, which are extrapolated from a Gaussian smearing of 0.2 eV. Each energy had a search for lower electronic states. rev-vdW-DF2's also tested for a magnet, and the other methods have spin only where it found one. Free molecules and solids were relaxed in rev-vdW-DF2 too, in cells and meshes of their own, and each method has one cutoff for them and the slab. Atoms count as bonded within 1.22 times the sum of their covalent radii plus 0.1 Å, and hollows of different stacking aren't told apart. Wavenumbers are with the slab held still, so by the reduced mass the stretch of a bond to one of its atoms is too low, by up to about half where that atom is much the lighter.", "search": "The learned potential PET-MAD relaxed 112 starts, which were made by docking it at random sites. It then tried 96 changes to the lowest. Another learned potential relaxed 144 more starts. DFT relaxed 4 of the proposed structures.", "known_errors": ["Against 9 binding energies of H, O and small molecules on Ru, Rh and Ir, derived from measurements, the mean absolute error was 0.33 eV (29% of the mean size) in rev-vdW-DF2, 0.49 (43%) in r²SCAN+rVV10, 0.33 (29%) in optB88-vdW and 0.29 (25%) in RPBE. In rev-vdW-DF2, all of them were too strong. RPBE's error is mostly that of NH₃ and two alkanes, which it binds too weakly or not at all. In rev-vdW-DF2, 7 differences between them of over 0.2 eV (0.61 on average) were 25% off, and 100% had the right sign. So rev-vdW-DF2 missed our pass mark (0.2 eV and 25%, with differences under 50% off and 85% right in sign). Trends between faces are barely tested. No measured case had a halogen, a precursor or a large ligand, or was on Mo or a compound.", "In all 26 whole reactions that were checked against tabulated enthalpies (of metal halides, carbonyls and RuO₄), all four methods put the way from the gaseous precursor to the film too far uphill, by a mean 1.6 to 1.9 eV a molecule (47% to 57% of the mean size). Their spread doesn't show this error, and how it's shared among the steps is unknown.", "A random 75 early fragments were searched again, about three times as hard and from another seed. In rev-vdW-DF2 that found a state over 0.1 eV lower (3% of a mean formation energy) in 6 of them, by at most 0.8 eV. The larger ones among them had had about 50 to 65 starts on PET-MAD, where later ones have 112."], "first_starts_that_became_something_else_on_PET-MAD": {"Ni(tmeda)* + CH3* + Cl*": 34, "Ni(tmeda)(CH3)* + Cl*": 23, "Ni(tmeda)(CH2)* + Cl* + H*": 11, "Ni(tmeda)(CH)* + Cl* + 2 H*": 2, "others": 1}, "formation_energy_eV": {"reaction": "Ni(solid) + 7 CH4(g) + 2 NH3(g) + HCl(g) → Ni(tmeda)(CH3)Cl* + 8 H2(g)", "rev-vdW-DF2": 4.34, "r²SCAN+rVV10": 4.46, "optB88-vdW": 4.13, "RPBE": 8.36, "range": "4.23 eV, 79% of their mean size (0.33 eV without RPBE)", "signs": "agree"}, "in_rev-vdW-DF2": {"bonded": "Ni to 3 Ni; C to 1 Ni; H to 1 Ni; Cl to 3 Ni", "bonds_to_the_slab_Å": {"Ni1–Ni(s)": [2.44, 2.48, 2.55], "C2–Ni(s)": [2.06], "H5–Ni(s)": [1.75], "Cl30–Ni(s)": [2.25, 2.33, 2.56]}, "own_bonds_Å": {"Ni1–C2": 1.95, "C2–H5": 1.19, "C6–N10": 1.47, "N10–C11": 1.47, "N10–C15": 1.48, "C15–C18": 1.52, "Ni1–N21": 2.17, "C18–N21": 1.49, "N21–C22": 1.48, "N21–C26": 1.48, "Ni1–Cl30": 2.39}, "bader_charge_e": -0.14, "bader_charges_e": {"Ni1": 0.51, "C2": -0.32, "C6": 0.3, "N10": -0.93, "C11": 0.3, "C15": 0.32, "C18": 0.31, "N21": -0.92, "C22": 0.29, "C26": 0.31, "Cl30": -0.51}, "work_function_eV": {"clean": 5.34, "with_it": 3.51}, "d_band_centre_of_the_bonded_atoms_when_clean_eV": -1.46, "moment_of_the_cell_μB": {"clean": 64.57, "with_it": 64.32}, "largest_move_of_a_slab_atom_Å": 0.17, "wavenumbers_cm-1": "43 53 61 78 84 98 110 124 148 170 190 203 209 219 230 239 261 263 277 303 316 336 371 377 382 434 443 445 455 484 568 606 706 759 779 913 937 984 997 1006 1022 1046 1077 1083 1100 1139 1162 1167 1190 1222 1229 1265 1271 1276 1332 1362 1385 1388 1396 1411 1418 1422 1425 1431 1435 1441 1442 1447 1456 1457 1462 1945 2862 2871 2877 2885 2889 2892 2900 2954 2958 2970 2973 2983 2997 3002 3031 3050 3054 3057", "poses_and_their_eV_above_it_on_the_structures_mesh": [["Ni to 3 Ni; C to 1 Ni; H to 1 Ni; Cl to 3 Ni", 0.0], ["Ni to 3 Ni; C to 1 Ni; H to 1 Ni; Cl to 2 Ni", 0.1], ["Cl to 2 Ni", 0.53]], "structure_Å": "Ni1 0.00 0.00 2.08; C2 -1.17 1.56 2.11; H3 -1.70 1.40 3.06; H4 -0.61 2.51 2.18; H5 -2.14 1.84 1.47; C6 -2.74 -0.96 3.58; H7 -3.28 -1.41 4.43; H8 -3.09 -1.44 2.65; H9 -2.99 0.10 3.53; N10 -1.29 -1.17 3.71; C11 -1.06 -2.62 3.76; H12 -1.68 -3.08 4.56; H13 -1.35 -3.07 2.80; H14 -0.01 -2.86 3.95; C15 -0.77 -0.51 4.93; H16 -1.27 0.46 5.03; H17 -1.04 -1.10 5.83; C18 0.74 -0.33 4.88; H19 1.23 -1.30 4.69; H20 1.10 0.03 5.87; N21 1.17 0.60 3.81; C22 2.63 0.46 3.59; H23 3.18 0.73 4.51; H24 2.88 -0.57 3.30; H25 2.94 1.13 2.77; C26 0.94 2.00 4.23; H27 1.25 2.67 3.42; H28 -0.11 2.18 4.46; H29 1.55 2.23 5.13; Cl30 1.32 -1.99 1.87; Ni(s) 1.06 0.93 0.05; Ni(s) -0.25 -1.23 -0.01; Ni(s) -1.43 0.90 0.17; Ni(s) 2.34 -1.20 0.02; Ni(s) 1.04 -3.40 0.03"}, "run_times": ["a search for a fragment's poses with the learned potential PET-MAD (130 atoms): 2,534 s on 16 vCPUs (Intel Xeon).", "relaxations with a learned potential, and not DFT (130 atoms): 32 s on one shared H100.", "rev-vdW-DF2 relaxation of a slab, 5 runs (100 to 130 atoms): 535 to 4,048 s each on 16 vCPUs (AMD EPYC, Intel Xeon).", "rev-vdW-DF2 single point on a slab, with a search for lower electronic states, 4 runs (100 to 130 atoms): 339 to 1,196 s each on 16 vCPUs (AMD EPYC, Intel Xeon).", "r²SCAN+rVV10 single point on a slab, with a search for lower electronic states, 2 runs (100 to 130 atoms): 732 to 1,196 s each on 16 vCPUs (AMD EPYC, Intel Xeon).", "optB88-vdW single point on a slab, with a search for lower electronic states, 2 runs (100 to 130 atoms): 343 to 526 s each on 16 vCPUs (Intel Xeon).", "RPBE single point on a slab, with a search for lower electronic states, 2 runs (100 to 130 atoms): 334 to 389 s each on 16 vCPUs (AMD EPYC, Intel Xeon).", "rev-vdW-DF2 force constants of an adsorbate by finite differences in the DFT code, 5 runs (130 atoms): 1,971 to 3,189 s each on 16 vCPUs (AMD EPYC, Intel Xeon)."]}